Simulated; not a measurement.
{"formula": "Na2B8O13", "space_group": "P2_1/c", "property": "relaxed structure and ground state", "method": {"name": "MS2", "program": "VASP 6.6.1", "in_general": "The crystal is relaxed with density functional theory in VASP, a plane-wave PAW code, using MS2, a meta-GGA functional, with spin. DFT starts from a learned potential's guess (PET-MAD or PET-OMat) where that lies near the starting structure, and from the starting structure too where the guess goes far. A few collinear magnetic orders are tried wherever a moment survives, and the relaxation keeps the starting symmetry unless such an order lowers it. All this is at 0 K, for perfectly ordered crystals, without zero-point energy, spin–orbit coupling, a Hubbard U or long-range dispersion forces. VASP gives the energies, forces and stresses, and our own optimiser moves the atoms and the cell, with the stress corrected for the finite cutoff. In our tests, runs on one structure settled in states up to 0.17 eV per atom apart, and volumes were up to 8% too small."}, "structure": {"cell": {"a": 8.426, "b": 17.785, "c": 6.511, "beta": 95.75}, "sites": [["Na", "4e", 0.0374, 0.1377, 0.4152], ["Na", "4e", 0.4193, 0.6001, 0.4561], ["B", "4e", 0.0191, 0.6726, 0.5146], ["B", "4e", 0.189, 0.0813, 0.9379], ["B", "4e", 0.1983, 0.0115, 0.5914], ["B", "4e", 0.2362, 0.2157, 0.9187], ["B", "4e", 0.2571, 0.5069, 0.7402], ["B", "4e", 0.2581, 0.7458, 0.972], ["B", "4e", 0.313, 0.609, 0.9931], ["B", "4e", 0.4765, 0.203, 0.4454], ["O", "4e", 0.0407, 0.1037, 0.0255], ["O", "4e", 0.0719, 0.2288, 0.9072], ["O", "4e", 0.1477, 0.0639, 0.7196], ["O", "4e", 0.1684, 0.6895, 0.4602], ["O", "4e", 0.1846, 0.0339, 0.3851], ["O", "4e", 0.2012, 0.6754, 0.9692], ["O", "4e", 0.251, 0.5586, 0.1436], ["O", "4e", 0.2723, 0.0199, 0.0482], ["O", "4e", 0.3005, 0.1473, 0.9439], ["O", "4e", 0.3173, 0.2179, 0.4025], ["O", "4e", 0.3243, 0.5749, 0.7918], ["O", "4e", 0.4206, 0.7394, 0.4852], ["O", "4e", 0.4711, 0.633, 0.0825]], "relaxed_in": "MS2", "starting_structure": "a measured one from the Crystallography Open Database", "before_relaxation": {"space_group": "P2_1/c", "cell": {"a": 8.429, "b": 17.796, "c": 6.542, "beta": 96.49}, "sites": [["Na", "4e", 0.0367, 0.1374, 0.4181], ["Na", "4e", 0.4234, 0.5994, 0.459], ["B", "4e", 0.0231, 0.6733, 0.5148], ["B", "4e", 0.1859, 0.0818, 0.9384], ["B", "4e", 0.199, 0.0115, 0.5938], ["B", "4e", 0.2327, 0.216, 0.9183], ["B", "4e", 0.2561, 0.5058, 0.7429], ["B", "4e", 0.2626, 0.7448, 0.9731], ["B", "4e", 0.3181, 0.6079, 0.9918], ["B", "4e", 0.4724, 0.2023, 0.4463], ["O", "4e", 0.0363, 0.1046, 0.0232], ["O", "4e", 0.0693, 0.2287, 0.9068], ["O", "4e", 0.1474, 0.0622, 0.7236], ["O", "4e", 0.171, 0.691, 0.4608], ["O", "4e", 0.1824, 0.0334, 0.3888], ["O", "4e", 0.2062, 0.6745, 0.969], ["O", "4e", 0.2563, 0.5578, 0.1435], ["O", "4e", 0.2702, 0.0218, 0.0526], ["O", "4e", 0.2964, 0.148, 0.9417], ["O", "4e", 0.3143, 0.2179, 0.403], ["O", "4e", 0.3257, 0.573, 0.7921], ["O", "4e", 0.4237, 0.7405, 0.4891], ["O", "4e", 0.4761, 0.6324, 0.0766]]}}, "values": {"volume_Å3_per_atom": 10.55, "density_g_per_cm3": 2.33, "formation_energy_eV_per_atom": -2.443, "band_gap_eV": 5.87, "least_direct_gap_eV": 5.87, "magnetic_order": "none"}, "measured": ["The calculation began from the structure of COD 8103738 (Zeitschrift fuer Kristallographie (149,1979-) 217 444 2002)."], "notes_on_the_results": {"notes": ["Relaxed Na₂B₈O₁₃: space group P2_1/c, 92 atoms in the primitive cell, 10.55 Å³ per atom, 2.33 g/cm³", "Neighbours: Na1 has 7 O at 2.25 to 2.80 Å [1 more O at 3.00 Å]. Na2 has 8 O (7 at 2.44 to 2.65 and 1 at 2.97 Å). B1, B3, B4, B5, B6 and B8 have 3 O at 1.33 to 1.40 Å. B2 and B7 have 4 O at 1.45 to 1.51 Å. O1, O2, O3, O4, O11, O12 and O13 have 2 B at 1.34 to 1.48 Å (116 to 134° apart) and 1 Na at 2.39 to 2.65 Å. O5 has 2 B at 1.38 and 1.39 Å (121° apart) and 1 Na at 2.25 Å. O6 and O9 have 2 B (1 at 1.33 to 1.34 and 1 at 1.50 to 1.51 Å) (118 to 121° apart) and 1 Na at 2.32 to 2.53 Å. O7 and O8 have 2 B at 1.36 to 1.46 Å (122 to 129° apart) and 2 Na (1 at 2.47 to 2.57 and 1 at 2.80 to 2.97 Å). O10 has 2 B at 1.37 Å (129° apart) and 1 Na at 2.76 Å. The shortest Na–B distance is 2.81 Å and Na–Na 3.84 Å.", "Formation energy: −2.443 eV per atom, from bcc Na (space group Im-3m), α-rhombohedral B (space group R-3m) and O₂ molecules.", "Magnetism: no moments survive from a start with parallel spins.", "Band gap (MS2): 5.87 eV, direct, at Γ."]}, "run_times": {"this_calculation": ["The learned potential PET-MAD, first guess at the structure, which DFT may not use (92 atoms): 47 s on 4 vCPUs (AMD EPYC).", "VASP, MS2 single point, 2 runs (92 atoms): 18 min (6 k-points, spin-polarised, light settings) and 35 min (24 k-points) on 16 vCPUs (AMD EPYC).", "The learned potential PET-OMat, finite-difference Hessian to precondition DFT's relaxation (92 atoms): 58 s on 4 vCPUs (AMD EPYC).", "VASP, MS2 relaxation (92 atoms, 6 k-points, 8 steps): 74 min on 16 vCPUs (AMD EPYC).", "VASP, MS2 single point with band energies (92 atoms, 12 k-points, bands at 39 k-points): 1.8 h on 16 vCPUs (AMD EPYC).", "Together these used 63 vCPU-hours."]}}